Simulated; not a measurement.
{"formula": "Ba2CuIr3O12", "space_group": "P-1", "property": "Mössbauer parameters", "of": {"nucleus": "193Ir"}, "method": {"name": "r²SCAN", "program": "dft", "known_error": "These runs use the DFT code's usual PAW data, as the ground state did."}, "notes": ["The hyperfine field rests on the calculated magnetic order, leaves out its orbital and dipolar parts, which can be as large, and isn't given as a value. It has hardly been tested at this nucleus, and may be several times off.", "Spin–orbit coupling is left out, which can move the gradients at and beside Ir. In our tests it moved some heavy elements' by next to nothing, and Bi's in Bi₂Se₃ by over half.", "The gradients are those of the magnetic state, whose order, uneven filling of the orbitals or slight distortion can give a site a gradient or an asymmetry that the structure's symmetry forbids.", "The gradient at Ir depends on how its open d shell is filled, which spin–orbit coupling, left out here, can change. In our tests on four salts of Fe with nearly degenerate d orbitals, the splittings were mostly 1.6 to 3 times too large.", "The remaining notes are on the crystal's structure and ground state.", "The magnetic orders were compared without spin–orbit coupling, which is strong on Ir, and can change which is lowest.", "r²SCAN+U can choose the wrong magnetic order, or give one to a crystal that really has none."], "caution": "The crystal's structure or ground state is in some doubt; see the notes after the results.", "values": {"sites": {"Ir1": {"isomer_shift_mm_per_s": 0.67, "quadrupole_splitting_mm_per_s": -3.62, "Vzz_1e21_V_per_m2": -22.6, "asymmetry": 0.49, "Vzz_axis": "at 19° to its shortest bond (to O)", "contact_hyperfine_field_T": null}, "Ir2": {"isomer_shift_mm_per_s": 0.17, "quadrupole_splitting_mm_per_s": 4.07, "Vzz_1e21_V_per_m2": 25.6, "asymmetry": 0.44, "Vzz_axis": "towards a neighbouring O", "contact_hyperfine_field_T": null}, "Ir3": {"isomer_shift_mm_per_s": 0.88, "quadrupole_splitting_mm_per_s": -4.08, "Vzz_1e21_V_per_m2": -25.1, "asymmetry": 0.59, "Vzz_axis": "towards a neighbouring O", "contact_hyperfine_field_T": null}}, "mean_isomer_shift_mm_per_s": 0.57}, "structure": {"cell": {"a": 6.316, "b": 6.898, "c": 6.983, "alpha": 61.76, "beta": 88.29, "gamma": 63.35}, "sites": [["Ba", "2i", 0.1253, 0.2713, 0.3365], ["Cu", "1a", 0, 0, 0], ["Ir", "1d", 0.5, 0, 0], ["Ir", "1e", 0.5, 0.5, 0], ["Ir", "1h", 0.5, 0.5, 0.5], ["O", "2i", 0.1606, 0.7025, 0.9951], ["O", "2i", 0.2015, 0.5394, 0.4773], ["O", "2i", 0.2083, 0.103, 0.8225], ["O", "2i", 0.3462, 0.3132, 0.9932], ["O", "2i", 0.3725, 0.8592, 0.2594], ["O", "2i", 0.4267, 0.6771, 0.6754]], "relaxed_in": "r²SCAN+U (U = 3 eV on Cu)", "starting_structure": "a calculated one from the Alexandria database"}, "ground_state": {"method": "r²SCAN+U", "program": "dft", "energy_above_hull_meV_per_atom": 29, "magnetic_order": "ferrimagnetic", "kind_of_order_is_decided_in_this_method": false}, "notes_on_the_results": {"notes": ["The parameters are for atoms at rest. Velocities are for the γ ray of 73 keV. They are calculated without the U, on the structure and in the magnetic order that r²SCAN+U gave. The splitting has the sign of eQVzz, for the ground level's tabulated quadrupole moment Q of +751 mb (Stone, IAEA, INDC(NDS)-0833, 2021). A site's number counts its element's sites in the structure's order.", "At Ir1 the calculation gives a contact hyperfine field of size 46.0 T.", "At Ir2 the calculation gives a contact hyperfine field of size 32.1 T.", "At Ir3 the calculation gives a contact hyperfine field of size 16.0 T.", "By Löwdin's projections in the DFT code, Ir1's d orbitals hold 6.64 electrons, and dxy + dx²−y² − (dxz + dyz)/2 − dz² is −0.06, with z along the axis of Vzz; Ir2's d orbitals hold 6.75 electrons, and dxy + dx²−y² − (dxz + dyz)/2 − dz² is +0.35, with z along the axis of Vzz; Ir3's d orbitals hold 6.61 electrons, and dxy + dx²−y² − (dxz + dyz)/2 − dz² is +0.58, with z along the axis of Vzz. These counts move charge from anions to cations, so they compare only between sites with like neighbours, and to about 0.03 electron. A positive imbalance makes Vzz more positive, but uneven p orbitals, which aren't counted, often outweigh it.", "The isomer shift is against Ir metal, from the density at the nucleus by a straight line that is fitted to the measured shifts of 7 sites. So few sites make the known error itself unsure, and five of them are complex ions, which we calculated in salts of our own choice.", "The remaining notes are on the crystal's structure and ground state.", "The crystal's relaxation moved far from the starting structure.", "The crystal's relaxation began in space group R-3m with 18 atoms in the primitive cell, and didn't keep that symmetry.", "The crystal comes out as a metal with its U, which suits insulators: a U favours moments, and an order of charges or orbitals that would open a gap can be missed."]}, "run_times": {"this_property": ["r²SCAN single point with electric field gradients (18 atoms, 810 k-points, spin-polarised): 3.3 min on 16 vCPUs (Intel Xeon).", "r²SCAN single point with electric field gradients on a coarser k-mesh as a check (18 atoms, 392 k-points, spin-polarised): 4.5 min on 16 vCPUs (Intel Xeon).", "r²SCAN single point, 2 runs (18 atoms, spin-polarised): 12 s (48 k-points) and 2.8 min (392 k-points) on 16 vCPUs.", "r²SCAN single point (18 atoms, 392 k-points, spin-polarised): 5.7 min on 16 vCPUs (Intel Xeon).", "Together these used 4.4 vCPU-hours."]}}